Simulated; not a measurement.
{"title": "Selective deposition: binding and first reactions of aniline on Co(0001), with a full layer of H in fcc hollows", "notation": "A star marks what is bound to the surface.", "series": [{"series": "Selective deposition: aniline on each surface", "what_changes": "the surface"}, {"series": "Selective deposition: each inhibitor on Co(0001), with a full layer of H in fcc hollows", "what_changes": "the inhibitor"}], "method": {"slab": "The slab was cut from the bulk crystal, with 4 atomic layers. The lowest 2 are held at the bulk's places. For this record DFT relaxed all but the 32 held atoms of the slab's 80 (Co₆₄H₁₆), in a periodic cell of 9.85 by 9.85 Å at 120° (0.84 nm²) that is 27.5 Å high.", "dft": "Plane-wave PAW DFT in our DFT code, with a cutoff of 510 eV (around which the plane waves fade out), a 3×3 mesh of k-points shifted from Γ by 0.5 and 0.5 of a step, Gaussian smearing of 0.2 eV and a dipole correction. Each gas is one molecule in a box, at the same cutoff. Structures were converged on r²SCAN+rVV10's own forces, to 0.03 eV/Å unless a doubt says otherwise, by our optimiser, in which a learned potential only chooses the next point. Each energy is then a single point with a search for lower electronic states, magnetic ones included. That search keeps the slab's magnetic order.", "search_for_poses": "Poses of the whole molecule were proposed by the learned potential PET-MAD-S 1.6.0, the learned potential PET-OMat-S 1.0.0 and another learned potential, from 320 starts and by brief heating. DFT relaxed 7 of the lowest. The bound state is the lowest that stayed whole, of those and of the reactions' own starts, and a lower one may exist.", "search_for_reactions": "The sorts of reaction were chosen by rule, from the molecule's groups and the face's sites. Each was searched with the potential PET-OMat (PET-OMat-S 1.0, learned from PBE with spin), with D3(BJ) added, from many docked starts at a few sites of each kind and from the lowest poses, by climbing from half-made bonds and by driving them. DFT followed the likeliest paths of the likeliest sorts, going by their tops and by how firmly their products are held. A product is its own path's, and a lower one may lie at another site. A saddle has a negative curvature in DFT, and was followed down on both sides. No barrier was searched for between the gas, the bound state and a path's own start. A lower path, or another reaction altogether, may exist.", "warnings": "The optimiser's points go through the program's interface for dynamics, which can warn of a trajectory's energy whenever the search jumps to an unrelated structure. A real change of electronic state at a given structure shows against its single point, and is then listed as a doubt.", "states": "All of these are r²SCAN+rVV10's, unless a key names another method. An atom's number is its place in the cell, and a bonded neighbour is any atom within about 1.3 times the sum of the covalent radii, which at a saddle can be a mere contact. Energies count from the surface before the step, with any arriving gas far away. An imaginary wavenumber is from DFT's curvature along a direction that the optimiser's model gave, so its size is a lower limit. Atoms' moments are Hirshfeld's. Where a molecule has no bound empty level, its LUMO is a state of its box. A d band's centre is taken from 10 eV below the Fermi level to 5 eV above. The dipole is the whole cell's, and is positive where its positive end is on top. Lists of vibrations hold the other atoms still, and so can give a smaller imaginary one. Positions are those of the molecule and the atoms that hold it, with the vacuum along +z."}, "known_errors": ["This method's transition states missed our check against measurements: r²SCAN+rVV10 put 18 of 19, mostly of small molecules on silicon and metals, lower against the gas than experiments do, and was off by 0.38 eV on average (76% of their mean size, or 3.7 decades in a rate at 250 °C), and rev-vdW-DF2 by 0.30 eV (59%). A second check judged r²SCAN+rVV10's mean errors by pass marks that we fixed beforehand. Its measurements are mostly of small molecules, and its desorptions mostly of weakly bound ones, near 200 K. The 55 free-energy barriers to desorption from metals were 22% off, mostly too high, which passes, but is no better than guessing one value for all (rev-vdW-DF2 was 30% off, mostly too low, and misses). Without Au and Ag r²SCAN+rVV10's error is 32%, which would miss. The 31 on bare oxides and graphite were 18% off, which passes (rev-vdW-DF2 was 29% off, and misses). The 20 prefactors of desorption were 1.5 decades off, mostly too high, which only just passes, but is no better than guessing one value for all. The 16 free-energy barriers to a first reaction on metals were 26% off, mostly too low, which misses (rev-vdW-DF2 was 26% off, mostly too low, and misses). The 14 free-energy barriers to a layer's decomposition on metals were 51% off, mostly too high, which misses, and is no better than guessing one value for all (rev-vdW-DF2 was 50% off, and misses). The worst was four times too high, in a perfect layer that left its fragments no free site, and 3 more layers gave no value. The 10 chances that a precursor reacts at a collision were 4.2 decades off, too high in 8, which misses, and is no better than guessing one value for all (rev-vdW-DF2 was 4.0 decades off, too high in 8, and misses). About half of those references are our estimates from the dose that saturates a face, whereas the calculation is for its best site. The 12 chances that H₂ or CH₄ reacts at a collision with a metal were 1.6 decades off, too high in 12, which passes (rev-vdW-DF2 was 1.0 decades off, too high in 10, and passes). The 43 full layers' densities were 27% off, which misses. On metals the outcome was right for 42 of 43 molecules that react on heating, and 18 of 27 that leave whole, which misses. Another 5 of its slowest cases hadn't ended. No rate was checked for a precursor of Mo, Ru or Hf, on a native oxide, or for any precursor on a layer.", "In r²SCAN+rVV10, 39 bound states moved by 0.02 eV on average (1% of the binding), and by 0.2 eV at most. The tops of 34 fastest reactions moved by 0.11 eV (11% of the barrier): four were lower by 0.1 to 0.5 eV, and three were higher, the worst by 0.8 and 1.2 eV. Once a slower reaction's top fell by 0.5 eV, which made it the fastest. Both searches share their potentials and their rules for sites, so they can miss the same path.", "Four cases with cobalt's spin, three of them on its oxide, were repeated in VASP as r²SCAN+rVV10 single points. Of their 14 energies, 12 agree within 0.03 eV (by 1% of their mean size, on average). The other two are 0.4 and 1.1 eV higher in VASP (32% and 24%), which kept another spin in the first, and probably another electronic state in the second. Two repeats on the metal didn't finish.", "Outside the rates, energies are electronic ones, extrapolated to no smearing, with no zero-point, thermal or entropy terms and no spin–orbit coupling. They hold for this slab and coverage, and the slab's size wasn't varied for this case.", "The face is one ideal slab, without steps, defects or impurities other than any that its description names, and it carries one such molecule in each cell.", "These are calculated steps on ideal slabs, and no forecast of whether or where a film grows, even where the methods agree. A rule that we built on such steps called 22 of 50 published cases of selective deposition rightly (44%), where always saying “no selectivity” gets 25."], "binding": {"value": {"quantity": "adsorption energy, which is negative where it binds. With its sign turned it's the barrier to desorption, if none lies in the way of adsorption", "eV": {"r²SCAN+rVV10": -0.71, "optB88-vdW": -0.78, "rev-vdW-DF2": -0.63, "RPBE": 0.37}}, "relaxed_poses_above_the_lowest_in_r²SCAN+rVV10_eV": "0.00, 0.03, 0.03, 0.03, 0.03, 0.03, 0.51. These are the relaxations' own energies, before any search for a lower magnetic state.", "held_by": "no bond or hydrogen bond, going by distances", "shortest_distances_Å": {"its C to the face's Co": 3.57}, "states": {"the surface alone": {"bonded_neighbours_Å": {"Co50": "H65 1.69, H70 1.69, H69 1.70, 9 Co at 2.44 to 2.47", "Co61": "H65 1.70, H80 1.70, H68 1.70, 9 Co at 2.43 to 2.47"}, "bader_charges_e": {"Co50": 0.28, "Co61": 0.28}, "moments_muB": {"cell": 113.69, "Co50": 1.64, "Co61": 1.64}, "work_function_eV": 4.83, "d_band_centres_from_the_fermi_level_eV": {"Co50": -2.13, "Co61": -2.13}, "cell's_moment_by_method_muB": {"r²SCAN+rVV10": 113.7, "rev-vdW-DF2": 98.8, "optB88-vdW": 98.1, "RPBE": 100.6}, "dipole_e_Å": 0.15}, "the free molecule": {"bonded_neighbours_Å": {"N81": "H88 1.01, H89 1.01, C82 1.39", "C83": "H90 1.08, C84 1.39, C82 1.40", "C87": "H94 1.08, C86 1.39, C82 1.40"}, "bader_charges_e": {"N81": -1.15, "C83": -0.02, "C87": -0.02}, "homo_lumo_gap_eV": {"r²SCAN+rVV10": 4.29}}, "the bound molecule": {"bonded_neighbours_Å": {"Co50": "H65 1.69, H70 1.70, H69 1.70, 9 Co at 2.44 to 2.47", "Co61": "H65 1.69, H68 1.70, H80 1.70, 9 Co at 2.43 to 2.47", "N81": "H89 1.01, H88 1.01, C82 1.38", "C83": "H90 1.09, C84 1.39, C82 1.40", "C87": "H94 1.09, C86 1.39, C82 1.40"}, "bader_charges_e": {"Co50": 0.29, "Co61": 0.29, "N81": -1.17, "C83": -0.02, "C87": -0.02, "sum over the atoms from the gas": 0.07}, "moments_muB": {"cell": 113.63, "Co50": 1.64, "Co61": 1.64, "N81": 0.01, "C83": 0.0, "C87": 0.0}, "work_function_eV": 4.8, "dipole_e_Å": 0.17}}, "vibrations": {"method": "r²SCAN+rVV10, harmonic, with imaginary wavenumbers written as negative", "moving_atoms": "C6H7N", "zero_point_energy_less_the_reactants_eV": 0.02, "wavenumbers_per_cm": [3645, 3538, 3180, 3163, 3158, 3145, 3142, 1646, 1631, 1610, 1524, 1496, 1380, 1362, 1314, 1196, 1176, 1133, 1062, 1046, 1012, 986, 968, 882, 836, 828, 765, 710, 630, 557, 531, 507, 415, 390, 360, 237, 89, 87, 73, 31, 28, 22]}, "positions_Å": "Co50 0.00 2.85 12.03; Co61 -1.24 0.71 12.03; N81 1.06 0.70 15.58; C82 -0.13 1.40 15.59; C83 -1.36 0.72 15.62; C84 -2.55 1.43 15.68; C85 -2.55 2.82 15.71; C86 -1.34 3.50 15.67; C87 -0.14 2.80 15.60; H88 1.86 1.20 15.23; H89 1.02 -0.25 15.24; H90 -1.36 -0.36 15.60; H91 -3.49 0.88 15.70; H92 -3.49 3.36 15.75; H93 -1.32 4.58 15.67; H94 0.80 3.34 15.57"}, "reactions": [{"sort": "scission of its N–H bond", "equation": "aniline → NHPh* + H*, by N–H scission", "reacting_bonds": {"where_the_path's_search_began": "over one Co atom", "bonds_to_break": ["N81–H88"], "pairs_that_the_search_drew_together": ["H88–Co54", "N81–Co54"]}, "outcome": "One saddle was found on the path.", "values": [{"quantity": "barrier, from the bound molecule to the highest saddle", "eV": {"r²SCAN+rVV10": 2.12, "optB88-vdW": 2.17, "rev-vdW-DF2": 2.06, "RPBE": 2.11}, "agreement": "The slab's 3 methods with dispersion span 0.11 eV, or 5% of r²SCAN+rVV10's value."}, {"quantity": "energy of the highest saddle, from the reactants apart", "eV": {"r²SCAN+rVV10": 1.4, "optB88-vdW": 1.4, "rev-vdW-DF2": 1.44, "RPBE": 2.48}}, {"quantity": "reaction energy with all the products on the surface, from the reactants apart", "eV": {"r²SCAN+rVV10": 1.26, "optB88-vdW": 1.2, "rev-vdW-DF2": 1.29, "RPBE": 2.24}}], "states": [{"state": "the path's start", "is": "a minimum", "energy_eV": -0.16, "lengths_Å": {"N81–H88": 1.01, "H88–Co54": 2.81, "N81–Co54": 2.39}, "bonded_neighbours_Å": {"Co54": "H74 1.66, H73 1.68, H69 1.72, 9 Co at 2.50 to 2.63", "N81": "H89 1.01, H88 1.01, C82 1.41", "H88": "N81 1.01"}, "bader_charges_e": {"Co54": 0.42, "N81": -1.13, "H88": 0.4, "sum over the atoms from the gas": 0.08}, "moments_muB": {"cell": 113.27, "Co54": 1.68, "N81": 0.02, "H88": 0.0}, "work_function_eV": 3.99, "dipole_e_Å": 0.54, "other_bonds_since_the_reactants": "Co37–H69 and Co38–H69 formed"}, {"state": "the saddle", "is": "a saddle", "energy_eV": 1.4, "lengths_Å": {"N81–H88": 1.6, "H88–Co54": 1.73, "N81–Co54": 2.03}, "imaginary_wavenumber_per_cm": 732, "bonded_neighbours_Å": {"Co54": "H74 1.65, H73 1.68, H88 1.73, N81 2.03, Co58 2.51, Co59 2.51, Co50 2.55, Co49 2.55, Co55 2.55, Co53 2.57", "N81": "H89 1.02, C82 1.39, Co54 2.03", "H88": "Co54 1.73, Co50 1.78, Co49 1.78"}, "bader_charges_e": {"Co54": 0.58, "N81": -1.08, "H88": -0.08, "sum over the atoms from the gas": -0.33}, "moments_muB": {"cell": 112.99, "Co54": 1.73, "N81": 0.06, "H88": -0.01}, "work_function_eV": 4.41, "dipole_e_Å": 0.34, "other_bonds_since_the_reactants": "Co33–H69, Co37–H69, Co38–H69, Co49–H88 and Co50–H88 formed"}, {"state": "the path's end", "is": "a minimum", "energy_eV": 1.26, "lengths_Å": {"N81–H88": 2.15, "H88–Co54": 1.73, "N81–Co54": 1.91}, "bonded_neighbours_Å": {"Co54": "H74 1.64, H73 1.66, H88 1.73, N81 1.91, Co58 2.56, Co59 2.57, Co49 2.60, Co53 2.60, Co50 2.60, Co55 2.61", "N81": "H89 1.02, C82 1.37, Co54 1.91", "H88": "Co50 1.66, Co49 1.67, Co54 1.73"}, "bader_charges_e": {"Co54": 0.67, "N81": -1.1, "H88": -0.24, "sum over the atoms from the gas": -0.49}, "moments_muB": {"cell": 113.08, "Co54": 1.75, "N81": 0.23, "H88": -0.01}, "work_function_eV": 4.45, "dipole_e_Å": 0.33, "other_bonds_since_the_reactants": "Co33–H69, Co37–H69, Co38–H69, Co49–H88 and Co50–H88 formed, and Co37–Co54, Co38–Co54, Co42–Co54 and Co54–H69 parted"}], "vibrations_at_its_top": {"method": "r²SCAN+rVV10, harmonic, with imaginary wavenumbers written as negative", "moving_atoms": "C6H10CoN", "zero_point_energy_less_the_reactants_eV": -0.18, "wavenumbers_per_cm": [3470, 3185, 3179, 3167, 3158, 3142, 1618, 1601, 1510, 1487, 1382, 1362, 1278, 1250, 1245, 1234, 1223, 1191, 1177, 1150, 1109, 1100, 1074, 1055, 1044, 1033, 1012, 1007, 996, 977, 909, 856, 839, 825, 768, 704, 649, 628, 604, 554, 525, 463, 417, 316, 229, 185, 178, 154, 119, 78, 65, 20, 17, -735]}, "positions_Å": {"the saddle": "Co49 1.20 0.68 12.02; Co50 -0.05 2.83 12.00; Co54 2.45 2.85 12.50; N81 1.95 2.44 14.42; C82 1.03 3.02 15.29; C83 0.13 2.23 16.03; C84 -0.81 2.82 16.85; C85 -0.88 4.21 16.96; C86 0.01 5.00 16.25; C87 0.96 4.42 15.42; H88 1.07 2.05 13.15; H89 2.09 1.46 14.66; H90 0.17 1.15 15.92; H91 -1.50 2.20 17.41; H92 -1.62 4.67 17.60; H93 -0.02 6.08 16.34; H94 1.68 5.03 14.89", "the path's end": "Co49 1.22 0.69 12.03; Co50 -0.03 2.84 12.02; Co54 2.48 2.85 12.72; N81 2.28 2.67 14.62; C82 1.38 3.30 15.44; C83 0.49 2.56 16.25; C84 -0.47 3.20 17.01; C85 -0.57 4.59 17.00; C86 0.32 5.34 16.23; C87 1.28 4.70 15.46; H88 1.00 2.01 13.02; H89 2.41 1.70 14.90; H90 0.55 1.48 16.24; H91 -1.16 2.62 17.61; H92 -1.33 5.09 17.59; H93 0.27 6.42 16.23; H94 2.00 5.29 14.89"}}, {"sort": "scission of one of its C–H bonds", "equation": "aniline → C₆H₆N* + H*, by C–H scission", "reacting_bonds": {"where_the_path's_search_began": "at a C bonded to two C and one H, with the molecule's H brought to a CoH₃ bonded to nine Co, and its C to a CoH₃ bonded to nine Co", "bonds_to_break": ["C87–H94"], "pairs_that_the_search_drew_together": ["H94–Co55", "C87–Co54"]}, "outcome": "One saddle was found on the path.", "values": [{"quantity": "barrier, from the bound molecule to the highest saddle", "eV": {"r²SCAN+rVV10": 2.28, "optB88-vdW": 2.53, "rev-vdW-DF2": 2.35, "RPBE": 2.63}, "agreement": "The slab's 3 methods with dispersion span 0.25 eV, or 11% of r²SCAN+rVV10's value."}, {"quantity": "energy of the highest saddle, from the reactants apart", "eV": {"r²SCAN+rVV10": 1.57, "optB88-vdW": 1.75, "rev-vdW-DF2": 1.73, "RPBE": 3.01}}, {"quantity": "reaction energy with all the products on the surface, from the reactants apart", "eV": {"r²SCAN+rVV10": 1.45, "optB88-vdW": 1.61, "rev-vdW-DF2": 1.61, "RPBE": 2.86}}], "states": [{"state": "the saddle", "is": "a saddle", "energy_eV": 1.57, "lengths_Å": {"C87–H94": 1.64, "H94–Co55": 2.62, "C87–Co54": 2.03}, "imaginary_wavenumber_per_cm": 597, "bonded_neighbours_Å": {"Co54": "H94 1.53, H74 1.59, H73 1.59, H69 1.75, C87 2.03, 9 Co at 2.49 to 2.79", "Co55": "H74 1.70, H70 1.73, H75 1.74, 9 Co at 2.38 to 2.57", "C87": "C82 1.40, C86 1.40, Co54 2.03", "H94": "Co54 1.53, Co50 1.81"}, "bader_charges_e": {"Co54": 0.35, "Co55": 0.29, "C87": -0.15, "H94": -0.07, "sum over the atoms from the gas": -0.21}, "moments_muB": {"cell": 112.07, "Co54": 0.83, "Co55": 1.7, "C87": -0.03, "H94": -0.01}, "work_function_eV": 3.86, "dipole_e_Å": 0.61, "other_bonds_since_the_reactants": "Co37–H69, Co49–N81 and Co50–H94 formed"}, {"state": "the path's end", "is": "a minimum", "energy_eV": 1.45, "lengths_Å": {"C87–H94": 2.12, "H94–Co55": 2.9, "C87–Co54": 2.0}, "bonded_neighbours_Å": {"Co54": "H94 1.57, H73 1.57, H74 1.58, H69 1.84, C87 2.00, Co49 2.48, Co59 2.53, Co58 2.56, Co55 2.57, Co53 2.57, Co50 2.57", "Co55": "H74 1.70, H70 1.70, H75 1.73, 9 Co at 2.40 to 2.57", "C87": "C82 1.40, C86 1.40, Co54 2.00", "H94": "Co54 1.57, Co50 1.65, Co49 1.80"}, "bader_charges_e": {"Co54": 0.4, "Co55": 0.28, "C87": -0.14, "H94": -0.22, "sum over the atoms from the gas": -0.4}, "moments_muB": {"cell": 111.97, "Co54": 0.71, "Co55": 1.7, "C87": -0.04, "H94": -0.01}, "work_function_eV": 4.0, "dipole_e_Å": 0.54, "other_bonds_since_the_reactants": "Co37–H69, Co38–H69, Co49–N81, Co49–H94, Co50–H94 and Co54–H94 formed"}]}], "rates": {"about": "Rates are by transition-state theory, from each named method's energies on r²SCAN+rVV10's structures, with a value for each temperature. The spread is the range of the methods' logarithms. rev-vdW-DF2 and optB88-vdW are close kin, so their agreement shows little. Gases are ideal, with their translation, rigid rotation, symmetry number and spin. Calculated vibrations are r²SCAN+rVV10's harmonic ones, of the whole molecule and of the surface's light atoms that it engages. A small imaginary one counts as real, and any under 50 cm⁻¹ is raised to that. Estimated vibrations come from a rule of ours, which turns a gas's rigid motions into soft vibrations and is fitted to calculated ones, so their prefactors are only typical ones. On 919 calculated states, most of them outside that fit, it misses the free energy's thermal part by 12% on average (about 13-fold in a rate at 280 °C), and by far more with bulky ligands, so it's shifted to match a like calculated state where there is one. Every site is taken to cover 0.2 nm², to match the calculated one, to ignore its neighbours and to trap each molecule that strikes it while it's empty. Desorption follows from that by detailed balance. “At once” marks a constant over kT/h, about 10¹³ s⁻¹, where this theory fails and no spread is given. A reaction's rate is how fast an unreacted site is converted for good, if that were its only reaction. A product can fall back until its by-product leaves, or until a further step uses it up, which is assumed to take a second. Only the time that a site spends unreacted is counted, so a rate can exceed that step's. An H atom that splits off an arriving molecule on a metal is assumed not to return. The rate includes the wait for a molecule, so it can't exceed the collisions, and methods that all reach that limit may still differ on the barrier. Tunnelling, other conformers and a weakly bound molecule's free gliding are left out, so the spread isn't the whole error. These are single steps on an ideal face, and not rates of growth.", "celsius": [150, 250, 350, 450], "gas_pressure_Pa": 10, "log10_collisions_with_a_site_per_second": [4.4, 4.4, 4.3, 4.3], "the_whole_molecule": {"vibrations": "calculated", "entropy_of_adsorption_J_per_mol_K_at_250_C_and_1_bar": -161, "desorption": {"log10_prefactor_per_second_at_250_C": 16.6, "arrhenius_activation_energy_eV_at_250_C": {"r²SCAN+rVV10": 0.61, "rev-vdW-DF2": 0.52, "optB88-vdW": 0.67}, "log10_rate_constant_per_second": {"r²SCAN+rVV10": [9.3, 10.8, 11.7, 12.3], "rev-vdW-DF2": [10.4, 11.6, 12.4, 12.9], "optB88-vdW": [8.6, 10.1, 11.2, 11.9], "spread": [1.8, 1.5, 1.2, 1.0]}}, "log10_share_of_sites_taken_if_it_did_not_react": {"r²SCAN+rVV10": [-4.9, -6.4, -7.3, -8.0], "rev-vdW-DF2": [-6.0, -7.2, -8.0, -8.6], "optB88-vdW": [-4.2, -5.8, -6.8, -7.6], "spread": [1.8, 1.4, 1.2, 1.0]}}, "reactions": [{"equation": "aniline → NHPh* + H*, by N–H scission", "note": "By r²SCAN+rVV10 at 150 °C its H could return within a second, so its rate holds only if that H is carried off.", "vibrations": "calculated", "over_its_transition_state_from_the_bound_molecule": {"log10_prefactor_per_second_at_250_C": 12.4, "arrhenius_activation_energy_eV_at_250_C": {"r²SCAN+rVV10": 1.94, "rev-vdW-DF2": 1.88, "optB88-vdW": 2.0}, "log10_rate_constant_per_second": {"r²SCAN+rVV10": [-10.7, -6.3, -3.3, -1.1], "rev-vdW-DF2": [-10.0, -5.7, -2.8, -0.7], "optB88-vdW": [-11.3, -6.8, -3.7, -1.5], "spread": [1.3, 1.1, 0.9, 0.8]}}, "log10_reverse_rate_constant_per_second": {"r²SCAN+rVV10": [11.8, 12.1, 12.4, 12.5], "rev-vdW-DF2": [11.8, 12.1, 12.3, 12.5], "optB88-vdW": [11.2, 11.6, 11.9, 12.1], "spread": [0.6, 0.5, 0.5, 0.4]}, "log10_chance_that_a_colliding_molecule_reacts_before_it_leaves": {"r²SCAN+rVV10": [-20.1, -17.1, -15.0, -13.5], "rev-vdW-DF2": [-20.4, -17.4, -15.3, -13.7], "optB88-vdW": [-19.9, -17.0, -14.9, -13.4], "spread": [0.5, 0.4, 0.4, 0.3]}, "log10_rate_per_site_per_second_if_it_were_the_only_reaction": {"r²SCAN+rVV10": [-15.6, -12.7, -10.7, -9.2], "rev-vdW-DF2": [-16.0, -13.0, -10.9, -9.4], "optB88-vdW": [-15.5, -12.6, -10.6, -9.1], "spread": [0.5, 0.4, 0.3, 0.3]}}, {"equation": "aniline → C₆H₆N* + H*, by C–H scission", "note": "By r²SCAN+rVV10 at 150 °C its H could return within a second, so its rate holds only if that H is carried off.", "vibrations": "calculated and estimated", "over_its_transition_state_from_the_bound_molecule": {"log10_prefactor_per_second_at_250_C": 11.6, "log10_rate_constant_per_second": {"r²SCAN+rVV10": [-13.7, -8.9, -5.6, -3.2], "rev-vdW-DF2": [-14.5, -9.5, -6.1, -3.7], "optB88-vdW": [-16.7, -11.3, -7.6, -4.9], "spread": [3.0, 2.4, 2.0, 1.7]}}, "log10_rate_per_site_per_second_if_it_were_the_only_reaction": {"r²SCAN+rVV10": [-18.6, -15.2, -12.9, -11.2], "rev-vdW-DF2": [-20.5, -16.8, -14.2, -12.3], "optB88-vdW": [-20.8, -17.0, -14.4, -12.5], "spread": [2.2, 1.8, 1.5, 1.3]}}]}, "run_times": ["placing of the adsorbate's starts, by geometry alone: 4 s on 4 vCPUs (AMD EPYC).", "relaxations with a learned potential, and not DFT, 2 runs (94 atoms): 1 to 37 s each on one shared H100.", "anneals by molecular dynamics, and relaxations with a learned potential, and not DFT, 3 runs (94 atoms): 35 to 68 s each on one shared H100.", "search for poses with the learned potential PET-MAD-S 1.6.0 and D3 (94 atoms): 1,466 s on 16 vCPUs (AMD EPYC).", "search for poses with the learned potential PET-OMat-S 1.0.0 and D3 (94 atoms): 884 s on 16 vCPUs (AMD EPYC).", "r²SCAN+rVV10 relaxation in our DFT code, with the learned potential PET-OMat choosing the steps, 12 runs (80 to 94 atoms): 474 to 1,793 s each on 16 vCPUs (AMD EPYC, Intel Xeon).", "r²SCAN+rVV10 single point in our DFT code, with a search for lower electronic states, 12 runs (80 to 94 atoms): 322 to 1,435 s each on 16 vCPUs (AMD EPYC, Intel Xeon).", "r²SCAN+rVV10 relaxation of a molecule in our DFT code, with the learned potential PET-MAD choosing the steps (14 atoms): 25 s on 8 vCPUs (AMD EPYC).", "r²SCAN+rVV10 single point of a molecule in our DFT code, with a search for lower electronic states (14 atoms): 47 s on 8 vCPUs (AMD EPYC).", "search for the step's paths with the learned potential PET-OMat and D3(BJ), 2 runs (94 atoms): 1,826 to 1,973 s each on 16 vCPUs (AMD EPYC).", "r²SCAN+rVV10 search for saddles and their ends in our DFT code, with the learned potential PET-OMat choosing the steps, 2 runs (94 atoms): 5,267 to 13,601 s each on 32 vCPUs (AMD EPYC, Intel Xeon).", "rev-vdW-DF2 single point of a molecule in our DFT code, with a search for lower electronic states (14 atoms): 17 s on 8 vCPUs (AMD EPYC).", "optB88-vdW single point of a molecule in our DFT code, with a search for lower electronic states (14 atoms): 16 s on 8 vCPUs (AMD EPYC).", "RPBE single point of a molecule in our DFT code, with a search for lower electronic states (14 atoms): 9 s on 8 vCPUs (AMD EPYC).", "rev-vdW-DF2 single point in our DFT code, with a search for lower electronic states, 2 runs (80 to 94 atoms): 258 to 605 s each on 16 vCPUs (AMD EPYC, Intel Xeon).", "optB88-vdW single point in our DFT code, with a search for lower electronic states, 2 runs (80 to 94 atoms): 280 to 441 s each on 16 vCPUs (Intel Xeon).", "RPBE single point in our DFT code, with a search for lower electronic states, 2 runs (80 to 94 atoms): 190 to 451 s each on 16 vCPUs (AMD EPYC, Intel Xeon).", "rev-vdW-DF2 single points on 3 structures in our DFT code, with a search for lower electronic states, 2 runs (94 atoms): 746 to 1,832 s each on 16 vCPUs (Intel Xeon).", "optB88-vdW single points on 3 structures in our DFT code, with a search for lower electronic states, 2 runs (94 atoms): 553 to 1,549 s each on 16 vCPUs (AMD EPYC, Intel Xeon).", "RPBE single points on 3 structures in our DFT code, with a search for lower electronic states, 2 runs (94 atoms): 598 to 704 s each on 16 vCPUs (AMD EPYC).", "r²SCAN+rVV10 force constants by finite differences in our DFT code, 9 runs (80 to 94 atoms): 1,072 to 12,959 s each on 16 vCPUs (AMD EPYC, Intel Xeon).", "r²SCAN+rVV10 force constants by finite differences in our DFT code (14 atoms): 442 s on 8 vCPUs (AMD EPYC)."]}